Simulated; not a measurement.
{"material": "amorphous Ge₃₆Sb₁₆Te₃₁Se₁₇", "nominal_atomic_percent": {"Ge": 36.0, "Sb": 16.0, "Se": 17.0, "Te": 31.0}, "how_its_cells_were_made": "A learned potential (a NEP) cooled 6 melts of about 100 atoms (starting temperature 1200 K) at 0.7 K/ps, under 0.3 GPa, and another, PET-MAD, annealed them. VASP, in r²SCAN+rVV10 without spin, then relaxed each glass's atoms and volume at 0 K. The melts were cooled under a load, which was chosen to bring six trial glasses near their measured densities. So fast a quench leaves more disorder than a real glass has, and the composition may really crystallise or unmix.", "remarks": ["Some of these results are doubtful; see the notes after them."], "cell": "Number 2 of 5. One cell's values scatter about the glass's.", "atoms_in_the_cell": {"Ge": 36, "Sb": 16, "Se": 17, "Te": 31}, "structure": {"method": "A learned potential's quench, last relaxed in r²SCAN+rVV10 by our DFT code.", "cubic_cell_side_angstrom": 14.502, "positions_angstrom": {"Ge": [[9.64, 7.19, 14.07], [11.9, 13.59, 0.38], [12.27, 7.79, 10.18], [5.09, 0.51, 4.39], [6.17, 5.13, 7.56], [3.41, 3.99, 5.51], [0.08, 10.94, 1.84], [12.78, 1.97, 12.54], [5.45, 11.53, 5.32], [11.84, 8.32, 3.49], [6.93, 12.37, 1.17], [10.56, 11.33, 7.01], [6.89, 8.53, 10.7], [10.68, 13.85, 6.72], [10.38, 9.6, 5.1], [2.41, 12.77, 8.69], [4.96, 7.16, 1.14], [5.99, 4.97, 12.37], [1.28, 1.06, 6.28], [5.72, 2.97, 1.92], [0.33, 10.36, 4.25], [12.77, 7.79, 7.51], [9.66, 5.43, 6.1], [3.8, 7.25, 9.6], [9.84, 0.44, 3.24], [12.61, 9.28, 1.34], [11.03, 13.53, 10.76], [7.1, 3.64, 4.22], [12.14, 13.35, 4.14], [0.83, 5.11, 8.15], [2.04, 12.91, 6.15], [8.89, 1.92, 7.16], [4.81, 2.02, 14.01], [8.9, 1.11, 13.78], [8.36, 11.71, 3.17], [5.06, 8.89, 12.39]], "Sb": [[14.18, 2.07, 2.64], [14.34, 10.46, 8.46], [11.48, 2.23, 8.39], [1.58, 5.13, 0.98], [2.87, 10.68, 1.02], [6.68, 13.32, 11.3], [4.97, 12.3, 13.43], [3.07, 10.66, 11.87], [2.93, 3.28, 12.43], [0.47, 4.82, 10.86], [13.79, 7.54, 14.16], [8.14, 6.74, 1.78], [11.77, 5.5, 14.07], [12.73, 9.46, 12.29], [2.0, 0.65, 11.78], [8.03, 11.1, 8.04]], "Se": [[4.46, 13.6, 6.37], [14.46, 4.63, 2.95], [2.89, 8.32, 1.96], [13.47, 11.77, 5.61], [8.46, 10.29, 10.56], [4.24, 6.72, 13.17], [3.58, 14.42, 14.25], [10.74, 11.58, 2.98], [3.98, 5.0, 2.15], [12.55, 14.35, 8.28], [2.2, 3.17, 7.61], [0.53, 12.44, 10.15], [13.17, 14.04, 12.81], [1.27, 2.78, 14.5], [13.86, 13.24, 2.1], [7.4, 5.94, 5.1], [11.8, 10.74, 9.04]], "Te": [[2.67, 10.31, 5.41], [10.85, 6.04, 2.71], [13.37, 1.69, 5.31], [3.92, 10.66, 9.19], [10.07, 7.85, 7.21], [11.51, 1.7, 1.29], [14.15, 7.85, 4.65], [12.06, 5.26, 11.13], [2.62, 1.71, 3.99], [0.41, 8.48, 10.58], [9.05, 13.01, 12.94], [6.65, 9.61, 14.32], [7.93, 9.31, 4.16], [13.03, 5.18, 6.93], [7.55, 0.57, 1.64], [7.8, 13.19, 5.23], [2.24, 7.12, 7.37], [14.41, 2.11, 10.24], [6.69, 1.56, 12.12], [6.17, 7.86, 8.26], [4.65, 4.62, 9.92], [8.3, 6.52, 11.75], [4.66, 12.32, 2.76], [10.36, 9.73, 14.46], [9.66, 2.76, 4.59], [5.7, 2.5, 6.28], [7.74, 4.22, 0.57], [8.61, 4.36, 8.49], [3.84, 0.3, 9.7], [10.42, 1.72, 11.01], [8.82, 13.7, 8.83]]}}, "density": {"method": "The volume that VASP's r²SCAN+rVV10 gave after the learned potential's quench.", "known_error": "It was about 4% under the measured density in 32 chalcogenide glasses and films.", "g_per_cm3": 5.37}, "thermal_conductivity": {"method": "Calculated by the harmonic theory of Allen and Feldman, in r²SCAN+rVV10 without spin, by our plane-wave PAW DFT code. That relaxed the cell's atoms again at its volume, to 0.003 eV/Å, and found its force constants by perturbation theory, at 300 eV and Γ. They were interpolated to 4×4×4 wavevectors. The long-ranged forces of the Born charges are left out in this cell, where the filled and empty levels at that k-point, which may be a defect's, lie within 0.5 eV, and the levels there are smeared by 0.05 eV. A mode's diffusivity sums its couplings to the others by the heat flux, and we gave that sum's delta function a Gaussian's standard deviation of 0.33 meV, which is four spacings of the lower half of the modes. The modes have Bose–Einstein statistics, and the structure is frozen at every temperature. Anharmonicity, the long free paths of sound waves, any electrons' heat and a film's interfaces are left out.", "known_error": "It usually reads low, and it failed its check on changes. For about 35 chalcogenide glasses and films at room temperature, it gave a median of about 0.75 of the measured value, and 0.6 to 1.15 for eight in ten. Most bulk selenides read about 0.7, as did Ge₂Sb₂Te₅, the best-measured film, while one laboratory's films and two Te-rich glasses mostly read high. It followed the changes among bulk Ge–Ga–Se glasses, but among like tellurides it did worse than assuming none. Other temperatures are unchecked, and many such glasses soften or crystallise below 600 K.", "cautions": ["Some of these results are doubtful; see the notes after them."], "at_300_k_w_per_m_k": 0.181, "along_x_y_and_z_at_300_k_w_per_m_k": [0.184, 0.178, 0.18], "by_temperature_w_per_m_k": {"100 K": 0.168, "150 K": 0.175, "200 K": 0.178, "250 K": 0.18, "300 K": 0.181, "400 K": 0.181, "500 K": 0.182, "600 K": 0.182}, "notes_on_the_results": {"cautions": ["In this cell, some interpolated modes away from Γ are imaginary, and are left out."]}}, "notes_on_the_results": {"remarks": ["1 of the 6 melts ended with crystallites or stacked layers, and is left out."]}, "run_times": ["r²SCAN+rVV10 relaxation, perturbation theory and Allen–Feldman sums in our DFT code (100 atoms): 915 s on 16 vCPUs (AMD EPYC)."]}